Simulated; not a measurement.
{"formula": "Fe3AuN", "space_group": "Pm-3m", "property": "magnetic moments under pressure", "method": {"name": "r²SCAN, from cells of slightly less and more volume with the shape and atoms relaxed, at 0 K", "program": "dft", "known_error": "In our tests of r²SCAN on three strongly magnetic metals, the net moment's fall with pressure was within 12% of the measured one in two of them, but three times too small in YFe₂, and in 29 crystals whose d ln m/d ln V was 1 or more, another meta-GGA found no magnetic order in half, and typically differed by a factor of two in the rest."}, "notes": ["The values leave out spin–orbit coupling.", "The remaining notes are on the crystal's structure and ground state.", "r²SCAN can give a metal moments that are too large, or that the real one lacks, and can choose the wrong order."], "values": {"log_moment_slope_with_log_volume": 0.55, "hydrostatic_bulk_modulus_GPa": 196}, "structure": {"cell": {"a": 3.881}, "sites": [["Fe", "3c", 0, 0.5, 0.5], ["Au", "1a", 0, 0, 0], ["N", "1b", 0.5, 0.5, 0.5]], "relaxed_in": "r²SCAN", "starting_structure": "a calculated one, made by putting other elements into a structure from the Materials Project or the Crystallography Open Database and relaxing it with the learned potential PET-OMat"}, "ground_state": {"method": "r²SCAN", "program": "dft", "energy_above_hull_meV_per_atom": 0, "magnetic_order": "ferromagnetic"}, "notes_on_the_results": {"notes": ["With 2% less and more volume (steps of 0.02 in ln V), and the shape and atoms relaxed, in the same magnetic order, the pressure changes by +4.17 and −3.68 GPa, which is a bulk modulus of 196 GPa.", "The integral of the spin density's size, which is 1.80 μB per atom, changes by −1.01% when squeezed and by +1.18% when stretched, so d ln m/d ln V is 0.55. The net moment changes by −0.060 and +0.080 μB per formula unit."]}, "run_times": {"this_property": ["r²SCAN relaxation in a fixed cell, 3 runs (5 atoms, 1,458 k-points, spin-polarised, 1 step): 15 s each on 4 vCPUs (AMD EPYC), summing to 45 s."]}}